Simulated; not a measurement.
{"formula": "RbMgMnBr5", "space_group": "C2/c", "property": "magnetic ground state among collinear orders", "method": {"name": "r²SCAN+U+rVV10 (U = 1.7 eV on Mn)", "program": "dft", "known_error": "On oxides and halides with a U in our tests, it told rightly whether a magnet has a net moment or is an antiferromagnet in 158 of 184, missed measured ordered moments by 0.3 μB on average, and gave an order to 10 of 11 that really have none. Its competing phases and elements may have used any of our builds. Put on one zero, their energies agreed within 0.13 meV per atom in nine of ten, but about one magnetic run in fifty ended in another state."}, "notes": ["The moments are spins alone, and a site's is that within a sphere whose radius is about 0.4 of its atom's shortest bond.", "In our tests on five chlorides and bromides, the gap in r²SCAN with a U was up to 1.5 eV too narrow."], "caution": "Some of these results are doubtful; see the notes after them.", "structure": {"cell": {"a": 9.1, "b": 12.28, "c": 9.676, "beta": 110.63}, "sites": [["Rb", "4e", 0, 0.3466, 0.25], ["Mg", "4a", 0, 0, 0], ["Mn", "4e", 0, 0.6857, 0.25], ["Br", "4e", 0, 0.0711, 0.25], ["Br", "8f", 0.115, 0.1985, 0.601], ["Br", "8f", 0.1932, 0.4289, 0.9494]], "relaxed_in": "r²SCAN+U+rVV10 (U = 1.7 eV on Mn)", "starting_structure": "a calculated one from the Alexandria database"}, "values": {"magnetic_order": "antiferromagnetic", "kind_of_order_is_decided_in_this_method": true, "net_moment_μB_per_formula_unit": 0.0, "site_moments_μB": {"Mn": [4.43, -4.43]}, "list_of_orders": [{"order": "the ground state's order (spins opposed in all of the Mn–Mn pairs at 5.58 Å and none at 6.65 Å)", "energy_meV_per_magnetic_atom": -0.8}, {"order": "spins opposed in half of the Mn–Mn pairs at 5.58 Å and half at 6.65 Å", "energy_meV_per_magnetic_atom": -0.7}, {"order": "spins opposed in none of the Mn–Mn pairs at 5.58 Å and all at 6.65 Å", "energy_meV_per_magnetic_atom": -0.6}, {"order": "spins opposed in all of the Mn–Mn pairs at 5.58 Å and half at 6.65 Å", "energy_meV_per_magnetic_atom": -0.5}, {"order": "parallel spins", "energy_meV_per_magnetic_atom": 0}]}, "ground_state": {"method": "r²SCAN+U+rVV10", "program": "dft", "energy_above_hull_meV_per_atom": 59}, "notes_on_the_results": {"notes": ["By their coarse meshes of k-points, the list's energies can be several meV off.", "The lowest orders that were compared lie within 1 meV per magnetic atom of each other, so in this method the crystal would order only below about 10 K, if at all, unless other pairs of spins couple more strongly.", "Spins are opposed in all of the Mn–Mn pairs at 5.58 Å and in none at 6.65 Å. The spins form alternating (100) layers, 4.3 Å apart.", "This is the lowest state found from nine collinear starts. The list's distances and energies, per Mn, are from rougher runs with fewer k-points, on the structure relaxed from parallel spins. With the full k-points, and relaxed only where that promised a gain, this state lies 0.8 meV per Mn below parallel spins. Relaxing this order promised next to no gain, so its structure is the one to which the parallel start relaxed. The list leaves out further states, from −0.5 up."]}}